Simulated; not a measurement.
{"formula": "La6N4Te", "space_group": "Cmcm", "property": "band gap", "method": {"name": "HSE06, without phonons or spin–orbit coupling", "program": "dft", "known_error": "In our tests HSE06 left no gap in two magnets that are measured to have one of about 1 eV or more."}, "notes": ["The calculation keeps the crystal's symmetry, so it could miss a gap that needs orbitals or charges to order, or atoms to pair.", "The remaining notes are on the crystal's structure and ground state.", "r²SCAN can give a metal moments that are too large, or that the real one lacks, and can choose the wrong order."], "caution": "The crystal's structure or ground state is in some doubt; see the notes after the results.", "structure": {"cell": {"a": 3.902, "b": 12.637, "c": 19.936}, "sites": [["La", "4a", 0, 0, 0], ["La", "4c", 0, 0.1315, 0.25], ["La", "8f", 0, 0.2783, 0.5759], ["La", "8f", 0, 0.4593, 0.1426], ["N", "8f", 0, 0.0801, 0.1228], ["N", "8f", 0, 0.3566, 0.0368], ["Te", "4c", 0, 0.8335, 0.25]], "relaxed_in": "r²SCAN", "starting_structure": "a calculated one from the Alexandria database"}, "values": {"band_gap_eV": 0.0}, "ground_state": {"method": "r²SCAN", "program": "dft", "energy_above_hull_meV_per_atom": 44, "band_gap_eV": 0.0, "band_gap_with_spin_orbit_eV": 0.0, "magnetic_order": "ferromagnetic", "kind_of_order_is_decided_in_this_method": false}, "notes_on_the_results": {"notes": ["Neither spin has a gap at the Fermi level in HSE06.", "The remaining notes are on the crystal's structure and ground state.", "The magnetic order is undecided, since a rougher run with opposed spins, which are slight within the atomic spheres, ended near or below parallel spins and wasn't followed up."]}, "run_times": {"this_property": ["HSE06 single point with band energies (22 atoms, 54 k-points, bands at 8 k-points, spin-polarised): 2.0 min on 32 vCPUs (AMD EPYC)."]}}